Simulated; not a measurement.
{"formula": "Cu2(PO4)F", "space_group": "C2/c", "property": "band gap", "method": {"name": "HSE06, without phonons or spin–orbit coupling", "program": "dft", "known_error": "In our tests on nine magnetic oxides of copper, HSE06's gap was always wider than the measured one, by 1.4 eV on average."}, "notes": ["Whether the gap is direct is judged in the zone of the magnetic cell, which is twice as large as the crystal's primitive cell and folds its bands.", "Excitations within a partly filled d shell can absorb light far below this gap.", "The remaining notes are on the crystal's structure and ground state.", "r²SCAN can choose the wrong magnetic order, or give one to a crystal that really has none."], "structure": {"cell": {"a": 12.71, "b": 6.179, "c": 10.051, "beta": 119.2}, "sites": [["Cu", "8f", 0.0618, 0.2422, 0.0026], ["Cu", "8f", 0.1524, 0.3832, 0.3489], ["P", "8f", 0.1717, 0.1082, 0.8013], ["O", "8f", 0.0769, 0.0738, 0.6349], ["O", "8f", 0.137, 0.3046, 0.8679], ["O", "8f", 0.1824, 0.0853, 0.402], ["O", "8f", 0.2041, 0.3466, 0.1889], ["F", "8f", 0.0256, 0.3794, 0.4042]], "relaxed_in": "r²SCAN", "starting_structure": "a measured one from the Crystallography Open Database"}, "values": {"band_gap_eV": 3.96, "gap_type": "indirect, but nearly direct", "least_direct_gap_eV": 3.97, "sizes_of_the_largest_moments_within_atomic_spheres_μB": {"Cu": 0.8}}, "ground_state": {"method": "r²SCAN", "program": "dft", "energy_above_hull_meV_per_atom": 0, "band_gap_eV": 1.16, "magnetic_order": "antiferromagnetic"}, "run_times": {"this_property": ["HSE06 single point with band energies (64 atoms, 8 k-points, bands at 4 k-points, spin-polarised): 2.3 min on 32 vCPUs (AMD EPYC)."]}}